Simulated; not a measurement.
{"formula": "MnSb2O6Se", "space_group": "C2/c", "property": "effective masses", "method": {"name": "r²SCAN+U without spin–orbit coupling or phonons, as the bare bands' conductivity masses, averaged over each edge's carriers at 300 K", "program": "The DFT code and BoltzTraP2 26.3.1"}, "notes": ["A carrier's mass is the harmonic mean over directions.", "The distance to the next band is the least at one k-point, among the states within 0.1 eV of the edge.", "Spin–orbit coupling on its heavy atoms can change the masses markedly.", "The moments are held in their order, which a real crystal may have lost at 300 K. Another order, even of nearly the same energy, can halve or double a heavy mass.", "Values are capped at 50 mₑ. A heavier mass is only rough, and the interpolation's noise can make it far too light.", "These masses can depend strongly on the U, and with the same U two codes differed by a quarter in one of our tests. Real carriers in such a crystal may hop as small polarons, which are left out.", "The remaining notes are on the crystal's structure and ground state.", "In our tests on oxides, the gap in r²SCAN with a U missed measured ones by 0.5 eV on average, and was about as often too wide as too narrow.", "r²SCAN+U can choose the wrong magnetic order, or give one to a crystal that really has none."], "caution": "Some of these results are doubtful; see the notes after them.", "structure": {"cell": {"a": 9.287, "b": 5.969, "c": 11.219, "beta": 103.62}, "sites": [["Mn", "4c", 0.25, 0.25, 0], ["Sb", "8f", 0.1182, 0.2223, 0.5728], ["O", "8f", 0.0607, 0.1494, 0.0775], ["O", "8f", 0.1423, 0.021, 0.8093], ["O", "8f", 0.194, 0.428, 0.4457], ["Se", "4e", 0, 0.1517, 0.25]], "relaxed_in": "r²SCAN+U (U = 1.7 eV on Mn)", "starting_structure": "a calculated one from the Open Quantum Materials Database"}, "values": {"electron_mass_mₑ": 0.72, "electron_masses_by_direction_mₑ": {"along b": 0.44, "along a": 0.56, "normal to the ab plane": 12}, "electron_density_of_states_mass_mₑ": 1.7, "effective_density_of_conduction_states_at_300_K_per_cm3": 5.6e+19, "distance_to_the_next_conduction_band_of_its_spin_eV": 0.0, "hole_mass_mₑ": 15, "hole_masses_by_direction_mₑ": {"along b": 5.7, "at 14° from a": "over 50", "at 14° from the normal to the ab plane": "over 50"}, "hole_density_of_states_mass_mₑ": 14, "effective_density_of_valence_states_at_300_K_per_cm3": 1.3e+21, "distance_to_the_next_valence_band_of_its_spin_eV": 0.0}, "ground_state": {"method": "r²SCAN+U", "program": "dft", "energy_above_hull_meV_per_atom": 284, "magnetic_order": "antiferromagnetic"}, "notes_on_the_results": {"notes": ["Two bands of one spin meet at the conduction bottom, to within 5 meV.", "Holes: 5.66 mₑ along b, 58 at 14° from a and 180 at 14° from the normal to the ab plane, with a harmonic mean of 15.0. Their density-of-states mass, with all bands and valleys, is 13.7 mₑ. Two bands of one spin meet at the edge, to within 5 meV.", "The magnetic cell is twice as large as the crystal's primitive cell. That folds the bands, so the next band can be the same one, brought from another wavevector."], "on_the_method": {"known_error": "We have no test on magnets or on bands as narrow as its holes', whose masses depend strongly on the functional and the U, and whose real carriers often hop as small polarons."}}, "run_times": {"this_property": ["r²SCAN+U single point with band energies, 5 runs (40 atoms, 72 k-points, spin-polarised): from 52 s (bands at 33 k-points) to 4.5 min (bands at 320 k-points) on 16 vCPUs (AMD EPYC), summing to 15 min.", "BoltzTraP2, band interpolation and Boltzmann transport (40 atoms, 8 bands, 424 irreducible k-points): 8 s on 4 vCPUs (Intel Xeon).", "Together these used 4.0 vCPU-hours."]}}